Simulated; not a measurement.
{"formula": "RbYS2", "space_group": "R-3m", "property": "point defect", "of": {"defect": "Rb vacancy"}, "method": {"name": "r²SCAN+rVV10 supercell at one k-point, searched from several starting structures in PBEsol, corrected for its size, and set against HSE06's band edges", "program": "VASP 6.6.1, with our DFT code for the band edges and the permittivity, and pydefect 0.10.1 for the correction", "known_error": "This sort of defect wasn't checked systematically, but donors' levels deeper than 0.1 eV were 0.4 eV from measured ones on average, and anion vacancies' 0.6 eV, and localised holes were up to 0.8 eV too deep; formation energies were 0.5 eV off for Schottky and Frenkel pairs, nearly all in halides, and a like calculation of neutral oxygen vacancies was 0.8 eV off."}, "notes": ["Charges from +1 to −1 were calculated, in a supercell of 48 atoms whose images lie 11.4 Å apart. There, at one mean-value k-point, away from Γ, VASP relaxed eight defect structures with PBEsol, and then, with r²SCAN+rVV10, the best at each charge that the defect held. A relaxation stops, often at its first step in the second functional, once it is predicted to gain under 4 meV more in the first or 8 meV in the second, and that gain is counted. One that runs out of steps may have up to 50 meV left. The size correction (after Kumagai and Oba) uses a static permittivity of 7.2 to 12.4 by axis.", "The remaining notes are on the crystal's structure and ground state.", "The gap in r²SCAN+rVV10 is typically 20 to 30% too narrow, by our tests."], "caution": "Some of these results are doubtful; see the notes after them.", "structure": {"cell": {"a": 4.046, "c": 22.828}, "sites": [["Rb", "3a", 0, 0, 0], ["Y", "3b", 0, 0, 0.5], ["S", "6c", 0, 0, 0.2313]], "relaxed_in": "r²SCAN+rVV10", "starting_structure": "a measured one from the Crystallography Open Database"}, "values": {"host_band_gap_eV": 3.27, "stable_charges": [1, 0, -1], "transition_levels": [{"charges": "+1/0", "above_valence_band_eV": 0.34, "below_conduction_band_eV": 2.93}, {"charges": "0/-1", "above_valence_band_eV": 0.41, "below_conduction_band_eV": 2.85, "kind": "hole localised at the defect"}], "formation_energy_with_fermi_level_at_valence_band_top_eV": {"+1": 0.84, "0": 1.18, "-1": 1.59}, "formation_energy_with_fermi_level_in_mid_gap_eV": -0.04, "growth_for_these_energies": {"favours_the_defect": "most", "chemical_potentials_from_elements_at_0_K_eV": {"Rb": -2.62}, "in_equilibrium_with": ["solid YS₂ (structure by analogy)"]}, "opposite_growth": {"chemical_potentials_from_elements_at_0_K_eV": {"Rb": 0.0}, "in_equilibrium_with": ["elemental Rb"], "adds_to_formation_energy_eV": 2.62}, "unpaired_electrons": {"+1": 0, "0": 1, "-1": 0}, "capture_of_a_carrier": {"charge_before": 0, "captures": "electron", "zero_phonon_line_eV": 2.85, "relaxation_energy_eV": 0.5, "mean_phonon_energy_meV": 26, "huang_rhys_factor": 19.1, "classical_barrier_to_nonradiative_capture_eV": 2.75, "emission_peak_if_radiative_eV": 2.35, "emission_width_at_300_K_eV": 0.4}}, "ground_state": {"method": "r²SCAN+rVV10", "program": "our DFT code", "energy_above_hull_meV_per_atom": 0, "magnetic_order": "none"}, "notes_on_the_results": {"notes": ["Aligned by the mean electrostatic potential, HSE06's valence-band top lies 0.37 eV below r²SCAN+rVV10's, and its conduction-band bottom 0.24 eV above r²SCAN+rVV10's, whose gap is 2.66 eV with the supercell's settings. Unless it is said below, a deep level stays put while those edges move, so its depth changes by that edge's shift.", "At the level (0/−1) the hole is localised on a pair of S that were 3.74 Å apart. Its energy is taken from the orbital that it empties, in the distorted cell with that orbital filled, since r²SCAN would spread it out, and moves with the valence-band top from r²SCAN to HSE06.", "At a charge of −1, its 6 nearest S (at first 3.30 Å away) move about 0.05 Å outwards. At a charge of +1, one S atom nearby moves 1.1 Å towards the site, and then has 1 S at 2.11 Å, while one other S atom moves 1.1 Å towards the site. At a charge of 0 the defect has the localised hole. It is shared by two S, which close from 3.74 to 3.47 Å and hold 36% and 24% of its orbital.", "At a charge of 0 the defect can capture an electron from the conduction-band bottom, which frees 2.85 eV. The atoms then move, by 2.4 amu^½ Å in mass-weighted distance, and give 0.50 eV to phonons, so the emission peaks at 2.35 eV. Of that relaxation, 0.20 eV is the correction for the cell's size, mostly for the ions' polarisation beyond it. The motion and its forces are only those within the cell. By the forces that set off that motion, the phonons' mean energy is 26 meV, and so the Huang–Rhys factor is 19. That makes the band 0.27 eV wide at half its height in the cold, and 0.40 eV at 300 K. The two states' parabolas cross 2.7 eV up, which is the classical barrier to capture without light. Any error in HSE06's gap passes into these energies. Stiff modes rule the phonons' mean energy, so the Huang–Rhys factor is a lower bound. In our tests in GaN, this method's emission peaks were 0.15 to 0.9 eV too low.", "With the Fermi level less than 1.68 eV below the conduction-band bottom its energy is below zero, so it would form until it had pushed the Fermi level back.", "The charge 0 is stable by only 0.04 eV, which is within this method's error, so it may not be stable at all. Only the nearest neighbours are listed, so longer bonds may be left out. HSE06 often makes so wide a gap too narrow, by a few tenths of an eV or, in the widest, by over 2 eV, so levels may lie further from one edge or both than is given, and one just inside the true gap may be missed. The edges' error also passes into the formation energies of charged states, and of those with a shallow or localised carrier."]}, "run_times": {"this_property": ["Our DFT code, r²SCAN single point, 2 runs (4 atoms): 4 s (100 k-points) and 6 s (392 k-points) on 4 vCPUs (AMD EPYC).", "Our DFT code, r²SCAN single point with band energies, 2 runs (4 atoms, 100 k-points): 4 s (bands at 8 k-points) and 6 s (bands at 68 k-points) on 4 vCPUs (AMD EPYC).", "Our DFT code, HSE06 single point (4 atoms, 100 k-points): 10 s on 16 vCPUs (AMD EPYC).", "Our DFT code, r²SCAN single point with band energies (4 atoms, 196 k-points, bands at 4 k-points): 5 s on 4 vCPUs (AMD EPYC).", "Our DFT code, r²SCAN DFPT Γ-point phonons, permittivity and Born charges with their ground state (4 atoms, 100 k-points, further k-points of its own for the field's response): 23 s on 4 vCPUs (AMD EPYC).", "pydefect, finite-size charge corrections, 12 runs: 2 to 3 s each on 4 vCPUs (AMD EPYC), summing to 29 s.", "Its runs, timed or not, include those on the perfect crystal, and any on an element, but not those behind its hull of competing phases."]}}